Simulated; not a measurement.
{"property": "core-level binding energies and their shifts (XPS)", "surface": "Si₀.₅Ge₀.₅(100)-(2×1), with one H on each dimer atom", "species": "What this step leaves on the surface.", "step": "Ligand exchange on a hydrogen-ended face, on Si₀.₅Ge₀.₅(100)-(2×1), with one H on each dimer atom: TiCl₄ binds at Si–H and loses Cl as HCl", "equation": "Si–H* + TiCl₄ → Si–TiCl₃* + HCl", "notation": "A star marks what is bound to the surface.", "molecules": ["TiCl₄, titanium tetrachloride", "HCl, hydrogen chloride"], "structure_from": "r²SCAN+rVV10 in our DFT code relaxed it, after a search with a learned potential. In that functional the step's energy is +1.08 eV, where a negative one is downhill. That doesn't show that the step occurs, and the product may have lower forms.", "series": ["Core levels after a step on several surfaces: TiCl₄ binds at X–H and loses Cl as HCl, changing the surface", "Core levels after a step on Si₀.₅Ge₀.₅(100)-(2×1), with one H on each dimer atom: MCl₄ binds at Si–H and loses Cl as HCl, changing the central atom M", "Core levels after a step on Si₀.₅Ge₀.₅(100)-(2×1), with one H on each dimer atom: TiL₄ binds at Si–H and loses L as HL, changing the ligand L"], "slab": "The slab was cut from the bulk crystal, with 7 atomic layers and an H-capped back. The lowest 2 layers and their H are held. Here its cell has 28 Si, 28 Ge, 23 H, Ti and 3 Cl in all, on 1.22 nm², which makes 0.82 of the added species per nm². The alloy is one random arrangement, with each layer half Ge and every dimer Si–Ge, whereas Ge gathers at a real face.", "definition": "A binding energy is the energy that takes one electron out of that atom's core shell, with the other electrons relaxed and the nuclei held, as in the main line of an X-ray photoelectron spectrum (XPS). It counts from the clean face's vacuum level, with the substrate's own lines held where they are on the clean face, as spectra are aligned in practice. A measured spectrum counts from the sample's Fermi level, and so lies several eV lower, so it's the distances between the lines here, the substrate's included, that compare with one. A shift is this line less the other, so that a positive one is a higher binding energy. Its initial-state part is the change in the depth of the shell's Kohn–Sham level without a hole, and its final-state part is the rest, which is negative where the hole is better screened. Satellites, multiplets and vibrations are left out.", "method": "Plane-wave PAW DFT in VASP 6.6.1, in r²SCAN, HSE06 and PBEsol, all on that one structure, with a cutoff of 450 eV, real-space projectors, Gaussian smearing of 0.05 eV, a shifted 2×2 mesh, and the Coulomb kernel cut off across the vacuum. The PAW files are Si_GW, Ge_d, H, Ti_sv and Cl_GW. Each energy is the difference of two self-consistent total energies, with and without the hole (ΔSCF). The hole is spherical and has no spin, and the rest of the core is frozen. The runs have no spin. The electron leaves the slab. Our own classical correction turns the thin slab, with a hole in every cell, into a thick solid with one hole. It treats the hole as a charge in a layered dielectric (after Komsa and Pasquarello, Phys. Rev. Lett. 110, 095505, 2013), whose permittivity is the slab's own answer to a field in r²SCAN. With a hole the bands' fillings are held, with few or no empty bands, so VASP's warnings of too few bands and of their order are expected. The energy is minimised until a step gains under 3 meV, or for at most 16 steps (twice, if those still gain over 30), in PBEsol from the ground state's orbitals, and then in each other functional from the last one's. That aims at the state which grows out of the ground state, though where the hole pulls an empty level down, electrons can drift into it. Ge's 3d shell is in the valence, so a hole in its 3p shell stands in for one in 3d. HSE06 took one point of that mesh, plus r²SCAN's change from there to the whole mesh. Charges are Bader's, from critic2, and count the hole's own. They're only a rough guide to a shift, since a hole makes its atom's basin swell, and the border between two atoms of one element moves easily. So a species' gain of Bader electrons overstates what the hole draws from the slab, most of all where its atom is bonded to the surface. A bond here is a distance within about 0.4 Å of the sum of two covalent radii.", "scale": "The calculation gives only differences, so each functional is made to match one measured line of each element, which no shift depends on: Ti 2p3/2 at 453.8 eV from the Fermi level in titanium (as given by the X-Ray Data Booklet), with HSE06 made to match r²SCAN on TiCl4 gas instead; Cl 2p3/2 at 207.39 eV in HCl gas (as given by Beach, 1985); Si 2p3/2 at 107.1 eV in SiH4 gas (our estimate from the 107.3 eV that Ozaki et al., 2016 give for Si 2p, which we take for the doublet's centre); Ge 3d5/2 at 36.85 eV in GeH4 gas (our estimate from the unresolved doublet's 36.9 eV in Perry and Jolly, 1973, on a later calibration). ", "known_errors": "Our lab check was on bare and ended faces of Si, Ge, diamond and SiC, small organic molecules on Si and Ge, and bare III–V faces. r²SCAN missed 31 measured shifts between two lines of one element in one sample by 0.12 eV on average, or 25% of their mean size (HSE06 by 0.12 eV and PBEsol by 0.14 eV), and by 0.6 at most, and had the right sign in 24 of the 25 of 0.2 eV or more. It missed 6 distances between lines of unlike elements by 0.17 eV on average, or 0.06% (HSE06 by 0.16 eV and PBEsol by 0.24 eV), and by 0.3 at most. In a change of those from one species or surface to another it missed by 0.23 eV, or 25% of the changes' mean size. That met our own marks. It had no case like this one, with such a species on this sort of substrate, so these values' errors may be larger. A transition metal's own line in a compound is less sure: r²SCAN missed 6 measured shifts of Ti, Cr, Fe and Co between gases by 0.45 eV on average, or 18% (HSE06 by 0.30 eV). The scale of Ti is set in a metallic crystal, and carries over to other materials less well. On such scales r²SCAN's binding energies of gases were off from measurements by -0.1 to +0.1 eV for Sn, -1.2 to -0.3 eV for Ti, -1.1 to -0.3 eV for Cr, +0.3 to +0.4 eV for Fe and +0.2 to +0.9 eV for Co (at most 0.3%), and no other element was tested. A distance between such a line and another element's has that error too, and shifts between like compounds should be surer. On the molecules by which we chose the PAW files, r²SCAN's shifts differed on average from those of all-electron PySCF, whose whole core relaxes, by 0.09 eV for Ti (3%; 3 molecules; 0.10 eV in the final-state part alone), 0.09 eV for Cl (3%; 7 molecules; 0.03 eV in the final-state part alone), 0.18 eV for Si (7%; 6 molecules; 0.11 eV in the final-state part alone) and 0.04 eV for Ge (1%; 5 molecules; 0.10 eV in the final-state part alone). In tests on a few insulators and semiconductors, a line moved by 0.03 eV on average and 0.16 at most with the holes twice as far apart, at the same coverage (21 holes, in PBEsol); by 0.03 eV on average and 0.10 at most with a thicker slab (9 holes, in PBEsol); by 0.01 eV on average and 0.08 at most with a finer k-mesh (15 holes, in PBEsol); by 0.03 eV on average and 0.13 at most with a cutoff of 600 eV and exact projectors (9 holes, in r²SCAN). Between our thin slabs of one compound, the distance of the substrate's own lines from each other varies by up to about 0.4 eV (0.7 in SrTiO₃). No shift of a surface species from a free molecule was checked against measurements, and such a one also has the error of the face's vacuum level. The lines are for this coverage, and include the field of the species in the other cells. In three PBEsol tests outside metals, a quarter of the coverage moved a line by 0.14 to 0.37 eV, or 14 to 27% of the species' change to the vacuum level. A line also depends on its structure: bonds 0.02 Å shorter moved one molecule's Hf 4f by 0.22 eV.", "substrate": {"about": "Its own lines are of a hole on one atom near the clean slab's middle, which is only 4 Å under its outermost atoms, moved by their initial-state shifts to the mean of that element's atoms there.", "binding_energy_eV": {"Si 2p3/2": {"r²SCAN": 103.95, "HSE06": 104.0, "PBEsol": 104.08}, "Ge 3d5/2": {"r²SCAN": 33.63, "HSE06": 33.68, "PBEsol": 33.69}}, "standard_deviation_of_those_atoms'_levels_in_r²SCAN_eV": {"Si": 0.18, "Ge": 0.12}, "electronic_permittivity_in_the_slab's_middle_in_r²SCAN": 12.8, "change_of_the_vacuum_level_from_the_clean_face's_in_r²SCAN_eV": 0.25}, "lines": [{"line": "Ti 2p3/2", "atom": "Ti1", "which_is": "Ti in Cl3Ti, bonded to 3 Cl, and to Si of the surface", "atoms_like_it_with_itself": 1, "bond_lengths_ang": {"Cl": [2.18, 2.19, 2.19], "surface Si": [2.52]}, "height_over_the_clean_face's_outermost_heavy_atom_ang": 2.4, "doubt": "Its energy was slow to settle, probably as electrons drifted into a level that the hole pulls down. So every functional's value may include some or all of that transfer, and a measured line may be split, or lie higher. ", "binding_energy_eV": {"r²SCAN": 460.87, "HSE06": 460.77, "PBEsol": 460.58}, "shifts": [{"from": "free TiCl4's Ti bonded to 4 Cl", "eV": {"r²SCAN": -4.08, "HSE06": -4.18, "PBEsol": -3.97}, "initial-state_part_in_r²SCAN_eV": -1.16, "final-state_part_in_r²SCAN_eV": -2.92}], "in_r²SCAN": {"bader_charge_without_and_with_the_hole_e": [1.75, 1.42], "species'_gain_of_bader_electrons_with_the_hole": 0.86, "correction_for_the_hole's_images_already_included_eV": 2.39}}, {"line": "Cl 2p3/2", "atom": "Cl2", "which_is": "Cl in Cl3Ti, bonded to Ti", "atoms_like_it_with_itself": 3, "bond_lengths_ang": {"Ti": [2.18]}, "height_over_the_clean_face's_outermost_heavy_atom_ang": 3.3, "doubt": "Its energy was slow to settle, probably as electrons drifted into a level that the hole pulls down. So every functional's value may include some or all of that transfer, and a measured line may be split, or lie higher. ", "binding_energy_eV": {"r²SCAN": 203.83, "HSE06": 203.9, "PBEsol": 203.78}, "shifts": [{"from": "free TiCl4's Cl bonded to Ti", "eV": {"r²SCAN": -2.2, "HSE06": -2.17, "PBEsol": -2.25}, "initial-state_part_in_r²SCAN_eV": -0.44, "final-state_part_in_r²SCAN_eV": -1.76}], "in_r²SCAN": {"bader_charge_without_and_with_the_hole_e": [-0.54, 0.09], "species'_gain_of_bader_electrons_with_the_hole": 0.4, "range_of_the_like_atoms'_initial-state_shifts_from_this_one_eV": [-0.05, 0.0], "correction_for_the_hole's_images_already_included_eV": 2.79}}, {"line": "Si 2p3/2", "atom": "Si3", "which_is": "surface Si bonded to 3 Ge, and to Ti of the species", "atoms_like_it_with_itself": 1, "bond_lengths_ang": {"Ge": [2.4, 2.41, 2.46], "species Ti": [2.52]}, "height_over_the_clean_face's_outermost_heavy_atom_ang": 0.0, "binding_energy_eV": {"r²SCAN": 103.75, "HSE06": 103.87, "PBEsol": 103.87}, "shifts": [{"from": "the substrate's own line", "eV": {"r²SCAN": -0.21, "HSE06": -0.13, "PBEsol": -0.21}, "initial-state_part_in_r²SCAN_eV": -0.19, "final-state_part_in_r²SCAN_eV": -0.02}], "in_r²SCAN": {"bader_charge_without_and_with_the_hole_e": [0.03, -0.72], "correction_for_the_hole's_images_already_included_eV": 2.43}}], "agreement_of_the_functionals": {"shifts_whose_sign_they_agree_on": 3, "shifts_whose_sign_they_disagree_on": 0, "their_mean_span": "0.12 eV, or 6% of the shifts' mean size"}, "clean_face's_top_atoms'_binding_energies_in_r²SCAN_eV": ["Si bonded to H and 3 Ge, 0.0 Å deep: 104.17", "Si bonded to H, Si and 2 Ge, 0.1 Å deep: 104.14", "Si bonded to H, 2 Si and Ge, 0.1 Å deep: 104.13", "Si bonded to Si and 3 Ge, 1.3 Å deep: 103.95"], "structure": {"about": "In Å, with z along the outward normal. The atoms with lines are numbered, and the rest of the species and the slab's nearest atoms follow.", "cell_ang": [[11.067, 0.0, 0.0], [0.0, 11.067, 0.0], [0.0, 0.0, 23.0]], "atoms": ["Ti1 0.00 0.00 0.00", "Cl2 -1.47 -1.31 0.94", "Si3 -0.71 0.11 -2.42", "Cl 2.03 -0.80 -0.09", "Cl -0.10 2.09 0.64", "Ge 1.12 1.05 -3.65", "Ge -1.60 -1.73 -3.69", "Ge -2.46 1.84 -2.46", "H 2.69 -3.51 -0.97", "H -3.07 -3.02 -0.96", "H 2.55 2.58 -1.01", "H -2.90 2.21 -1.03", "H 0.02 5.05 -1.09"]}, "run_times": ["the ground state of a slab in VASP, in PBEsol and then r²SCAN, with its answer to a field (83 atoms): 861 s on 16 vCPUs (Intel Xeon).", "the ground state of a slab in VASP, in PBEsol and then r²SCAN and then HSE06 (83 atoms): 1,251 s on 16 vCPUs (AMD EPYC).", "a core hole of a slab in VASP, in PBEsol and then r²SCAN, 3 runs (83 atoms): 390 to 555 s each on 16 vCPUs (AMD EPYC).", "a core hole of a slab in VASP, in PBEsol and then r²SCAN and then HSE06, 3 runs (83 atoms): 827 to 1,432 s each on 16 vCPUs (AMD EPYC, Intel Xeon)."]}